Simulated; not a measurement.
{"formula": "Li3Tl2RhO6", "space_group": "C2/m", "property": "orbital make-up of the electronic states", "method": {"name": "r²SCAN, with Löwdin's projections of the states", "program": "our DFT code", "known_error": "In our tests on 61 crystals, our DFT code and VASP agreed within 0.05 eV on a centre and 1 point on a share nine times in ten, but another choice of orbitals often changes a share by 10 to 60% of itself, and typically moves a centre by 0.1 eV, or by 0.3 for an early metal's d and 0.7 for a metal's p."}, "notes": ["Our DFT code projects the states on free atoms' orbitals, made orthogonal by Löwdin's method, and our own script averages over energy, so counts and shares are approximate.", "A shell's centre is the mean energy of the middle 80% of its filled states, over all its element's atoms, and its marks are the means around their 10% and 90% points. Its count includes its share of the bonds, so a formally empty shell has one too.", "What a shell has below the lowest energy that is counted, as in the 2s bands of N, O and F, is left out, so its count can be short.", "Energies are from the valence-band top, and states are counted down to −12 eV, or −17 for Tl 6s. A shell may have gaps between its marks, so its centre is a mean and needn't be a level. Weight in a distant band can pull a mark far out, and the centre too.", "The shares of the highest filled and the lowest empty state are means over any states that are degenerate with them. Those within 0.3 eV can differ, since a flatter band nearby can outweigh that state.", "The rest of the states lies in shells that aren't named, such as most elements' outer s, or in no orbital, as between the atoms. Most metals' empty p shells aren't projected on, so their neighbours' counts and shares take in part of that weight.", "These states are calculated without spin–orbit coupling, which would split Tl 6p."], "caution": "The crystal's structure or ground state is in some doubt; see the notes after the results.", "structure": {"cell": {"a": 5.537, "b": 10.101, "c": 5.105, "beta": 107.6}, "sites": [["Li", "2a", 0, 0, 0], ["Li", "4g", 0, 0.3769, 0], ["Tl", "4h", 0, 0.1703, 0.5], ["Rh", "2d", 0, 0.5, 0.5], ["O", "4i", 0.2629, 0, 0.7368], ["O", "8j", 0.213, 0.3556, 0.7371]], "relaxed_in": "r²SCAN", "starting_structure": "a calculated one from the Alexandria database"}, "values": {"filled_shells": {"Tl 6s": {"electrons_per_atom": 0.9, "centre_eV": -5.81, "lower_mark_eV": -7.1, "upper_mark_eV": -1.1}, "Tl 6p": {"electrons_per_atom": 0.7, "centre_eV": -4.35, "lower_mark_eV": -6.3, "upper_mark_eV": -1.8}, "Rh 4d": {"electrons_per_atom": 7.2, "centre_eV": -2.38, "lower_mark_eV": -5.6, "upper_mark_eV": -0.2}, "O 2p": {"electrons_per_atom": 5.0, "centre_eV": -3.4, "lower_mark_eV": -5.9, "upper_mark_eV": -1.6}}, "shares_within_0.3_eV_of_the_valence_band_top_percent": {"Rh 4d": 63, "O 2p": 32, "Tl 6p": 2, "the rest": 2}, "shares_within_0.3_eV_of_the_conduction_band_bottom_percent": {"O 2p": 40, "Rh 4d": 16, "Tl 6s": 14, "Tl 6p": 1, "the rest": 28}, "shares_of_the_highest_filled_state_percent": {"Rh 4d": 61, "O 2p": 36, "Tl 6p": 1, "the rest": 2}, "shares_of_the_lowest_empty_state_percent": {"O 2p": 36, "Rh 4d": 21, "Tl 6s": 11, "the rest": 32}}, "ground_state": {"method": "r²SCAN", "program": "our DFT code", "energy_above_hull_meV_per_atom": 13, "magnetic_order": "none"}, "notes_on_the_results": {"notes": ["The remaining notes are on the crystal's structure and ground state.", "In our tests on compounds of Rh, Ir, Pd, Pt or Au with oxygen or a halogen, so narrow a gap in r²SCAN was typically 45 to 65% narrower than HSE06's, which may itself be too wide."]}, "run_times": {"this_property": ["Our DFT code, r²SCAN single point with density of states (12 atoms, 6×6×6 k-mesh, 12×12×12 k-mesh for the density of states): 24 s on 16 vCPUs (Intel Xeon)."]}}